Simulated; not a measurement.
{"formula": "SrPd", "space_group": "Cmcm", "property": "pair of antisites", "of": {"defect": "Pd and Sr on each other's sites", "charge": 0}, "method": {"name": "r²SCAN supercell, relaxed in a fixed cell", "program": "dft", "known_error": "It wasn't checked against measurement; in our tests larger cells changed it by up to 0.52 eV, and may change it by more where the two atoms aren't neighbours or leave their sites."}, "notes": ["Two nearby atoms of unlike elements, from among Pd and Sr, were exchanged in a supercell of 48 atoms that repeats every 11.3 Å, and all atoms were relaxed in the fixed cell."], "values": {"energy_to_exchange_two_nearby_atoms_eV": 4.14}, "structure": {"cell": {"a": 4.244, "b": 11.335, "c": 4.514}, "sites": [["Sr", "4c", 0, 0.139, 0.25], ["Pd", "4c", 0, 0.429, 0.25]], "relaxed_in": "r²SCAN", "starting_structure": "a calculated one from the Materials Project"}, "ground_state": {"method": "r²SCAN", "program": "dft", "energy_above_hull_meV_per_atom": 0, "magnetic_order": "none"}, "notes_on_the_results": {"notes": ["The cheapest pair that stays exchanged is Pd–Sr (5.39 Å), whose exchange takes 4.14 eV.", "The mean distance to the atoms that were nearest to each site goes from 2.77 to 2.85 Å with Sr on Pd's site (2 Pd) and from 3.20 to 3.10 Å with Pd on Sr's site (7 Pd, which end at 2.82 to 4.05 Å). Those atoms are each site's nearest before the swap, and needn't be so afterwards. The only distance that shortens by 0.4 Å or more, to under 3.6 Å, is Pd–Sr, from 3.88 to 3.05 Å.", "One Sr lies 6.8 Å away, about as far as the supercell reaches, yet its bond to one Pd, which is 4.2 Å from the defect, goes from 3.19 to 3.34 Å. So the distortion may be that of the defect and its copies together, and a lone one's may differ. A learned potential (PET-OMat) gave DFT its first guesses. It also pushed the atoms around this pair to look for other minima, and the lowest that it reached in that way went back in DFT. Also relaxed: Pd–Sr (5.58 Å) from a pushed guess, 0.16 eV higher; Pd–Sr (5.58 Å) from its first guess, 0.19 eV higher; Pd–Sr (5.37 Å), 0.26 eV higher. Part of that comparison is only on the relaxation's coarser k-points. Pd–Sr (3.19 Å), Pd–Sr (3.29 Å) and Pd–Sr (5.53 Å) don't count, since on relaxing one of the two atoms goes back to its own site. But the exchange of Pd–Sr (3.19 Å) then leaves another defect, with an atom of Pd 2.8 Å from the nearest Pd site. That takes only about 1.4 eV, on the relaxation's k-points and with no further check, so the crystal may disorder more easily than its swap suggests."]}, "run_times": {"this_property": ["The learned potential PET-OMat, relaxations of a supercell with an antisite pair, 2 runs (48 atoms): 34 s (2 defect positions) and 60 s (4 defect positions) on 16 vCPUs (AMD EPYC).", "r²SCAN relaxation in a fixed cell, 11 runs (48 atoms, 16 k-points): from 39 s (5 steps) to 5.2 min (26 steps) on 16 vCPUs (AMD EPYC), summing to 21 min.", "r²SCAN single point, 18 runs (48 atoms): from 64 s (16 k-points, spin-polarised) to 4.0 min (5×5×5 k-mesh) on 16 vCPUs, summing to 32 min.", "r²SCAN single point, 2 runs (4 atoms): 5 s (192 k-points) and 13 s (1,500 k-points) on 4 vCPUs (AMD EPYC).", "Together these used 14 vCPU-hours.", "Its runs, timed or not, include those on the perfect crystal."]}}